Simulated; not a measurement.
{"formula": "TiZn6", "space_group": "R-3m", "property": "orbital make-up of the electronic states", "method": {"name": "r²SCAN, with Löwdin's projections of the states", "program": "our DFT code", "known_error": "In our tests on 61 crystals, our DFT code and VASP agreed within 0.05 eV on a centre and 1 point on a share nine times in ten, but another choice of orbitals often changes a share by 10 to 60% of itself, and typically moves a centre by 0.1 eV, or by 0.3 for an early metal's d and 0.7 for a metal's p."}, "notes": ["Our DFT code projects the states on free atoms' orbitals, made orthogonal by Löwdin's method, and our own script averages over energy, so counts and shares are approximate.", "A shell's centre is the mean energy of the middle 80% of its filled states, over all its element's atoms, and its marks are the means around their 10% and 90% points. Its count includes its share of the bonds, so a formally empty shell has one too.", "In our tests against measurement (in arXiv:1505.05245 and arXiv:2007.11150), r²SCAN put the d states of Zn and Cd 1.6 to 3.2 eV too high.", "Energies are from the Fermi level, and states are counted down to −17 eV. A shell may have gaps between its marks, so its centre is a mean and needn't be a level. Weight in a distant band can pull a mark far out, and the centre too.", "Densities of states are of both spins, and are converged to about 5%, except beside narrow peaks and in dips. Those at the Fermi level are averaged over about 0.1 eV, so beside a steep edge they take in its tail."], "caution": "Some of these results are doubtful; see the notes after them.", "structure": {"cell": {"a": 4.201, "c": 20.808}, "sites": [["Ti", "3a", 0, 0, 0], ["Zn", "6c", 0, 0, 0.1308], ["Zn", "6c", 0, 0, 0.2557], ["Zn", "6c", 0, 0, 0.3921]], "relaxed_in": "r²SCAN", "starting_structure": "a calculated one from the Alexandria database"}, "values": {"filled_shells": {"Ti 3d": {"electrons_per_atom": 3.5, "centre_eV": -1.57, "lower_mark_eV": -5.2, "upper_mark_eV": -0.2}, "Zn 3d": {"electrons_per_atom": 10.0, "centre_eV": -7.54, "lower_mark_eV": -8.2, "upper_mark_eV": -7.0}}, "states_at_the_fermi_level_per_eV_per_atom": 0.48, "mean_states_per_eV_per_atom_in_ranges_from_the_fermi_level": {"−1.5 to 0 eV": 0.45, "−0.3 to 0 eV": 0.44, "0 to 0.3 eV": 0.41, "0 to 1.5 eV": 0.46}, "shares_at_the_fermi_level_percent": {"Ti 3d": 57, "Zn 3d": 2, "the rest": 41}, "states_at_the_fermi_level_per_eV_per_atom_of_its_element": {"Ti 3d": 1.9, "Zn 3d": 0.013}}, "ground_state": {"method": "r²SCAN", "program": "our DFT code", "energy_above_hull_meV_per_atom": 26, "magnetic_order": "none"}, "notes_on_the_results": {"notes": ["Within 1.5 eV of the Fermi level the density of states, per eV and atom and averaged over about 0.1 eV, is highest (0.89) at +1.20 eV. Within 1.5 eV of the Fermi level it is lowest (0.27) at +0.85 eV.", "The rest of the states lies in shells that aren't named, such as most elements' outer s, or in no orbital, as between the atoms. At the Fermi level it is so large that the named shells are a poor description. Most metals' empty p shells aren't projected on, so their neighbours' counts and shares take in part of that weight."]}, "run_times": {"this_property": ["Our DFT code, r²SCAN single point with density of states (7 atoms, 10×10×10 k-mesh, 18×18×18 k-mesh for the density of states): 18 s on 16 vCPUs (AMD EPYC)."]}}